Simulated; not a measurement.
{"formula": "Pr3Rh4Pb13", "space_group": "Pm-3n", "property": "Bader charges", "method": {"name": "r²SCAN, with Bader's analysis of the density", "program": "our DFT code", "known_error": "In our tests on ten compounds of lanthanides with 4f in the core, our DFT code's charge on the lanthanide was 0.03 to 0.08 e higher than VASP's, and no other element's differed by more."}, "notes": ["Sites are numbered by element in the order of the structure's list, and are given only where an element's atoms differ by 0.05 e or more.", "A Bader charge is not an oxidation state: in a salt it's usually smaller, and in an alloy it also counts how the atoms share the space.", "Our own script averages the atoms' charges, and gives any maximum of the density on a bond between two like atoms of a non-metal or metalloid to those atoms.", "Electrons between the atoms, as in an electride, count as an atom's unless the density has a maximum there.", "The values leave out spin–orbit coupling.", "The remaining notes are on the crystal's structure and ground state.", "Pr is calculated as trivalent, with its 4f electrons held in the core, so their moment and levels are left out. Its PAW file is pslibrary's, regenerated with an added f projector that was set by agreement with VASP.", "The ground state's values with spin–orbit coupling are our DFT code's without it, plus the changes that VASP finds in r²SCAN, since our DFT code can't add it with our PAW files that hold 4f electrons in the core."], "structure": {"cell": {"a": 10.087}, "sites": [["Pr", "6c", 0.25, 0, 0.5], ["Rh", "8e", 0.25, 0.25, 0.25], ["Pb", "2a", 0, 0, 0], ["Pb", "24k", 0, 0.155, 0.3068]], "relaxed_in": "r²SCAN", "starting_structure": "a calculated one from the Materials Project"}, "values": {"mean_charges_e": {"Pr": 1.49, "Rh": -0.74, "Pb": -0.12}, "charges_of_unlike_sites_e": {"Pb1": -0.06, "Pb2": -0.12}, "mean_basin_volumes_Å3": {"Pr": 23.1, "Rh": 20.9, "Pb": 27.7}}, "ground_state": {"method": "r²SCAN", "program": "our DFT code", "energy_above_hull_meV_per_atom": 0, "magnetic_order_without_4f_moments": "none"}, "run_times": {"this_property": ["Our DFT code, r²SCAN single point with Bader charges (40 atoms, 5×5×5 k-mesh): 54 s on 16 vCPUs (Intel Xeon)."]}}